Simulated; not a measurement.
{"formula": "RaEu2NiO5", "space_group": "Immm", "property": "relaxed structure and formation energy", "method": {"name": "r²SCAN+U (U = 2.4 eV on Ni)", "program": "our DFT code", "known_error": "On oxides and halides with a U in our tests, it missed measured formation enthalpies by 0.03 eV per atom and volumes by 1% on average."}, "notes": ["DFT took every step of the relaxation. No distortion of lower symmetry was looked for, except any that an order of spins or orbitals brings, so the crystal may be unstable against one.", "The values with spin–orbit coupling rest on a further run, with no atom moved and the spins started along c. All the others leave it out. In our tests on six compounds, our DFT code and VASP differed by 0.01 eV per atom on average in the coupling's effect on the formation energy.", "The hull is built from a list of measured and predicted phases of these elements, in the same method. Most of those were relaxed by a learned potential and then loosely by DFT, which in a few left the potential's cell as it was.", "The energies of the metals with a U, and of O₂, F₂ and Cl₂, each have a shift that is fitted to measured formation enthalpies.", "A label such as O1 counts that element's sites, in the structure's order.", "The formation energy is relative to bcc Ra, distorted bcc Eu (antiferromagnetic in r²SCAN), Ni's fitted energy and O₂'s fitted energy.", "Our list of phases has no other structure of this formula, so none was compared.", "Nearly all the compounds of Ra from which the hull is built are copies of like elements' compounds, so a missing competing phase is likelier than usual.", "r²SCAN puts Eu's filled 4f levels too high, which narrows the gap of a compound of divalent Eu or closes it, and its volume can be 5% too small. It also binds trivalent Eu too weakly, by about 0.6 eV for each Eu atom beyond its usual error, in our test against measurement.", "Radium has no stable isotope, so this crystal is radioactive.", "Its gap is called direct or indirect in the zone of the magnetic cell, which is twice as large as the crystal's primitive cell and folds its bands.", "Beside the open 4f shell of trivalent Ce, Eu or Yb, the gap in r²SCAN+U usually opens at the 4f levels, and was 4 to 8 times too narrow in our tests on five oxides.", "r²SCAN+U can choose the wrong magnetic order, or give one to a crystal that really has none."], "caution": "Some of these results are doubtful; see the notes after them.", "values": {"formation_energy_eV_per_atom": -2.682, "energy_above_hull_meV_per_atom": 0, "band_gap_eV": 0.21, "gap_is_direct": false, "least_direct_gap_eV": 0.36, "density_g_per_cm3": 8.5, "volume_Å3_per_atom": 14.52, "magnetic_order": "antiferromagnetic", "kind_of_order_is_decided_in_this_method": true, "net_moment_μB_per_formula_unit": 0.0, "formation_energy_with_spin_orbit_eV_per_atom": -2.698, "band_gap_with_spin_orbit_eV": 0.24, "dimensions_of_bonding": 3, "is_polar": false, "nearest_neighbours_Å": {"Ni–O": 1.92, "Eu–O": 2.33, "Ra–O": 2.95}, "neighbours": {"Ra": "10 O (2 at 2.95 and 8 at 2.99 Å)", "Eu": "7 O (2 at 2.33, 1 at 2.34 and 4 at 2.46 Å)", "Ni": "6 O (2 at 1.92 and 4 at 2.20 Å, the nearest two 180° apart) [NiO₆ octahedron, uneven bonds, angles 79 to 101°]", "O1": "2 Ni at 1.92 Å (180° apart), 2 Eu at 2.34 Å and 2 Ra at 2.95 Å", "O2": "1 Ni at 2.20 Å, 3 Eu (1 at 2.33 and 2 at 2.46 Å) and 2 Ra at 2.99 Å"}, "shortest_distances_of_other_pairs_Å": {"Eu–Ni": 3.02, "Ra–Ni": 3.52, "Eu–Eu": 3.69, "Ra–Eu": 3.77, "Ra–Ra": 3.84, "Ni–Ni": 3.84}, "lowest_mixture_of_other_formulas": [{"formula": "RaEu2O4", "space_group": "Pnma", "share_of_atoms": 0.778, "formation_energy_eV_per_atom": -3.071, "structure_is_by_analogy": true}, {"formula": "NiO", "space_group": "Fm-3m", "share_of_atoms": 0.222, "formation_energy_eV_per_atom": -1.234, "structure_is_from": "the Materials Project"}], "energy_above_that_mixture_meV_per_atom": -19}, "structure": {"cell": {"a": 3.839, "b": 5.908, "c": 11.525}, "sites": [["Ra", "2a", 0, 0, 0], ["Eu", "4j", 0.5, 0, 0.2972], ["Ni", "2c", 0.5, 0.5, 0], ["O", "2d", 0.5, 0, 0.5], ["O", "8l", 0, 0.2373, 0.3532]], "relaxed_in": "r²SCAN+U (U = 2.4 eV on Ni)", "before_relaxation": {"source": "a guess, made by putting other elements into another crystal's structure, with its cell estimated from like compounds, by learned potentials and a fit to DFT's volumes", "space_group": "Immm", "cell": {"a": 3.761, "b": 5.979, "c": 11.655}, "sites": [["Ra", "2a", 0, 0, 0], ["Eu", "4j", 0.5, 0, 0.296], ["Ni", "2c", 0.5, 0.5, 0], ["O", "2d", 0.5, 0, 0.5], ["O", "8l", 0, 0.2382, 0.3594]]}}, "notes_on_the_results": {"notes": ["One compound that might be among its lowest competing phases, Ra₃Eu₄O₉ (structure by analogy, space group R3, with 16 atoms in its primitive cell), went uncalculated, so the energy above the hull may be too low.", "Through its 10 O, Ra shares faces with 2 Ra, 4 Eu and 4 Ni, edges with 4 Eu, and corners with 2 Ra and 8 Eu. Through its 7 O, Eu shares faces with 2 Ra and 2 Ni, edges with 2 Ra and 6 Eu, and corners with 4 Ra, 1 Eu and 2 Ni. Through its 6 O, Ni shares faces with 4 Ra and 4 Eu, and corners with 4 Eu and 2 Ni (Ni–O–Ni 180°).", "The relaxed crystal is itself among the listed phases, one built by analogy with a form of BaEu₂NiO₅.", "Its Eu has a moment of about 6 μB, which marks it as trivalent, or nearly so. The real trivalent ion has no moment in its ground state, since its orbital moment, which is left out here, cancels its spin. r²SCAN+U also puts its one empty majority-spin 4f level at or just above the Fermi level, which closes any real gap or makes it far too narrow.", "Occupations of the d shells' natural orbitals, out of 1 for each spin, with U = 2.4 eV on Ni: Ni, majority 1.00, 0.99 × 3, 0.98 and minority 0.99 × 3, 0.21, 0.14.", "The electrons with a U may settle in several states, and this is the lowest that a search found in this cell."]}, "run_times": {"relaxation_and_ground_state": ["Our DFT code, r²SCAN+U single point, 11 runs (spin-polarised): from 40 s (9 atoms, 64 k-points) to 4.0 min (18 atoms, 96 k-points, light settings) on 4 vCPUs (Intel Xeon), summing to 19 min.", "Our DFT code, r²SCAN+U single point, 10 runs (spin-polarised): from 32 s (18 atoms, 120 k-points, light settings) to 28 min (18 atoms, 240 k-points) on 16 vCPUs, summing to 52 min.", "Our DFT code, r²SCAN+U search for the lowest filling of the orbitals, 2 runs (spin-polarised, light settings): 45 s (18 atoms, 12 k-points) and 49 s (9 atoms, 32 k-points) on 4 vCPUs (Intel Xeon).", "Our DFT code, r²SCAN+U relaxation, 4 runs (spin-polarised): from 2.1 min (9 atoms, 320 k-points, 7 steps) to 10 min (18 atoms, 180 k-points, 8 steps) on 16 vCPUs, summing to 17 min.", "Our DFT code, r²SCAN+U relaxation (18 atoms, 84 k-points, spin-polarised, 9 steps): 21 min on 32 vCPUs (Intel Xeon).", "Our DFT code, r²SCAN+U relaxation, with its SCF unconverged (18 atoms, 84 k-points, spin-polarised): 3.0 min on 16 vCPUs (Intel Xeon).", "Our DFT code, r²SCAN+U single point with band energies, 4 runs (18 atoms, spin-polarised): from 64 s (48 k-points, bands at 13 k-points) to 3.6 min (240 k-points, bands at 158 k-points) on 16 vCPUs (Intel Xeon), summing to 8.9 min.", "Our DFT code, r²SCAN+U+SOC single point with band energies (18 atoms, 48 k-points, bands at 13 k-points): 4.1 min on 16 vCPUs (AMD EPYC).", "Together these used 35 vCPU-hours."]}}